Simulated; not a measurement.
{"formula": "Au5SnSb2", "space_group": "P2_1/m", "property": "electric field gradients and quadrupole couplings", "method": {"name": "r²SCAN", "program": "dft", "known_error": "These runs use's own PAW data, which differ from the ground state's."}, "notes": ["The gradients are for atoms at rest. Vzz is the tensor's principal value of largest size. A coupling is the size of eQVzz/h, for the isotope's tabulated quadrupole moment Q (Stone, IAEA, INDC(NDS)-0833, 2021). A site's number counts its element's sites in the structure's order.", "Spin–orbit coupling is left out, which can move the gradients at and beside Au, Sn and Sb. In our tests it moved some heavy elements' by next to nothing, and Bi's in Bi₂Se₃ by over half."], "caution": "Some of these results are doubtful; see the notes after them.", "values": {"sites": {"Au1": {"Vzz_1e21_V_per_m2": 13.8, "asymmetry": 0.08, "Vzz_axis": "at 60° to its shortest bond (to Sn)", "isotope": "197Au", "quadrupole_coupling_size_MHz": 183, "highest_NQR_line_MHz": 91.4}, "Au2": {"Vzz_1e21_V_per_m2": 15.9, "asymmetry": 0.45, "Vzz_axis": "towards a neighbouring Au", "isotope": "197Au", "quadrupole_coupling_size_MHz": 211, "highest_NQR_line_MHz": 109}, "Au3": {"Vzz_1e21_V_per_m2": 9.24, "asymmetry": 0.57, "Vzz_axis": "at 71° to its shortest bond (to Sb)", "isotope": "197Au", "quadrupole_coupling_size_MHz": 122, "highest_NQR_line_MHz": 64.3}, "Sn": {"Vzz_1e21_V_per_m2": -8.24, "asymmetry": 0.74}, "Sb": {"Vzz_1e21_V_per_m2": 3.61, "asymmetry": 0.99, "isotope": "121Sb", "quadrupole_coupling_size_MHz": 47.4, "highest_NQR_line_MHz": 12.6}}}, "structure": {"cell": {"a": 4.262, "b": 12.258, "c": 6.981, "beta": 101.3}, "sites": [["Au", "2e", 0.0165, 0.25, 0.1779], ["Au", "4f", 0.2372, 0.082, 0.9585], ["Au", "4f", 0.2688, 0.1366, 0.5649], ["Sn", "2e", 0.8323, 0.25, 0.7729], ["Sb", "4f", 0.3332, 0.5805, 0.6907]], "relaxed_in": "r²SCAN", "starting_structure": "a calculated one from the Alexandria database"}, "ground_state": {"method": "r²SCAN", "program": "dft", "energy_above_hull_meV_per_atom": 42, "magnetic_order": "none"}, "notes_on_the_results": {"notes": ["By Löwdin's projections in the DFT code, Au1's d orbitals hold 9.67 electrons, and dxy + dx²−y² − (dxz + dyz)/2 − dz² is −0.06, with z along the axis of Vzz; Au2's d orbitals hold 9.71 electrons, and dxy + dx²−y² − (dxz + dyz)/2 − dz² is −0.11, with z along the axis of Vzz; Au3's d orbitals hold 9.65 electrons, and dxy + dx²−y² − (dxz + dyz)/2 − dz² is −0.01, with z along the axis of Vzz. These counts move charge from anions to cations, so they compare only between sites with like neighbours, and to about 0.03 electron. A positive imbalance makes Vzz more positive, but uneven p orbitals, which aren't counted, often outweigh it.", "The gradient at Au1, Au2 and Au3 is less sure than the known error says. Those of linear gold(I) were 11 to 38% too small, and those of square-planar gold(III) up to 1.9 mm/s off, most of all where the measured one is near zero.", "At Sn and Sb, a coarser mesh of k-points may change the gradient by up to a quarter, or by 0.04 × 10²¹ V/m² where it is small.", "Where the asymmetry is near 1, Vzz's sign and axis say little."]}, "run_times": {"this_property": ["r²SCAN single point with electric field gradients (16 atoms, 560 k-points): 64 s on 16 vCPUs (Intel Xeon).", "r²SCAN single point with electric field gradients on a coarser k-mesh as a check (16 atoms, 240 k-points): 88 s on 4 vCPUs (Intel Xeon).", "r²SCAN single point (16 atoms, 240 k-points): 57 s on 16 vCPUs (Intel Xeon).", "Together these used 38 vCPU-minutes."]}}